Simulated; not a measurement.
{"formula": "Ra2CuScO4", "space_group": "P4/mmm", "property": "band gap", "method": {"name": "HSE06, without phonons or spin–orbit coupling, but for the values that name the coupling", "program": "dft", "known_error": "In our tests on 80 compounds of Cu or Ag, HSE06 missed the measured gap by 0.35 eV on average, and was usually too narrow."}, "notes": ["The change that spin–orbit coupling makes to the gap is from HSE06 made self-consistent with it.", "The remaining notes are on the crystal's structure and ground state.", "Nearly all the compounds of Ra from which the hull is built are copies of like elements' compounds, so a missing competing phase is likelier than usual."], "values": {"band_gap_eV": 3.65, "gap_type": "indirect", "valence_top_at": "Z", "conduction_bottom_at": "X", "least_direct_gap_eV": 3.76, "least_direct_gap_at": "X", "band_gap_with_spin_orbit_eV": 3.53, "least_direct_gap_with_spin_orbit_eV": 3.75}, "structure": {"cell": {"a": 4.202, "c": 7.979}, "sites": [["Ra", "2g", 0, 0, 0.2608], ["Cu", "1c", 0.5, 0.5, 0], ["Sc", "1d", 0.5, 0.5, 0.5], ["O", "2e", 0, 0.5, 0.5], ["O", "2h", 0.5, 0.5, 0.2245]], "relaxed_in": "r²SCAN", "starting_structure": "a calculated one, made by putting other elements into a structure from the Materials Project or the Crystallography Open Database, with its cell estimated from like compounds, by learned potentials and a fit to DFT's volumes"}, "ground_state": {"method": "r²SCAN", "program": "dft", "energy_above_hull_meV_per_atom": 0, "band_gap_eV": 2.62, "band_gap_with_spin_orbit_eV": 2.53, "magnetic_order": "none"}, "run_times": {"this_property": ["HSE06 single point with band energies (8 atoms, 64 k-points, bands at 2 k-points): 8 s on 16 vCPUs (AMD EPYC).", "HSE06 single point (8 atoms, 32 k-points): 5 s on 16 vCPUs (AMD EPYC).", "HSE06+SOC single point (8 atoms, 32 k-points): 2.3 min on 16 vCPUs (AMD EPYC).", "Together these used 40 vCPU-minutes."]}}